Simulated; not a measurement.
{"series": "OCFO* → CFO* + O*, on the clean faces of conductors", "what_changes": "the face", "about": "These values are gathered from the members' own records, and the series may have further members that aren't given here. A pair of members is compared in the methods that have both. The methods disagree on it if two put it in opposite orders, each by more than any stated margin, and it's otherwise too close to tell if one is within that margin. Signs are counted likewise. A percentage is null where the mean size is within the margin. Agreement between methods doesn't show that they're right.", "quantities": [{"quantity": "the reaction's energy, in eV", "methods_and_checks": ["Plane-wave PAW DFT. rev-vdW-DF2 made the structures and vibrations, from starts that learned potentials proposed, and r²SCAN+rVV10, optB88-vdW and RPBE are single points on those structures. optB88-vdW is close kin to rev-vdW-DF2, so their agreement shows little, and RPBE has no dispersion, so it binds large fragments too weakly. A star marks what is adsorbed. Each fragment is alone in its cell on a clean face, where a film that grows is crowded and rough. Energies are electronic, with no zero-point energy unless they say so. Against 9 binding energies of H, O and small molecules on Ru, Rh and Ir, derived from measurements, the mean absolute error was 0.33 eV (29% of the mean size) in rev-vdW-DF2, 0.49 (43%) in r²SCAN+rVV10, 0.33 (29%) in optB88-vdW and 0.29 (25%) in RPBE. In rev-vdW-DF2, all of them were too strong. RPBE's error is mostly that of NH₃ and two alkanes, which it binds too weakly or not at all. In rev-vdW-DF2, 7 differences between them of over 0.2 eV (0.61 on average) were 25% off, and 100% had the right sign. So rev-vdW-DF2 missed our pass mark (0.2 eV and 25%, with differences under 50% off and 85% right in sign). Trends between faces are barely tested. No measured case had a halogen, a precursor or a large ligand, or was on Mo or a compound."], "members": [{"member": "Cu(111)", "rev-vdW-DF2": 1.3, "r²SCAN+rVV10": 1.2, "optB88-vdW": 1.3, "RPBE": 1.5}, {"member": "Ir(100)", "rev-vdW-DF2": 0.04, "r²SCAN+rVV10": 0.03, "optB88-vdW": 0.04, "RPBE": 0.18}], "agreement": {"margin": 0.05, "all methods but RPBE": {"on_each_member's_sign": {"agree": 1, "disagree": 0, "too_close_to_tell": 1}, "on_each_pair's_order": {"agree": 1, "disagree": 0}}, "all methods": {"on_each_member's_sign": {"agree": 1, "disagree": 0, "too_close_to_tell": 1}, "on_each_pair's_order": {"agree": 1, "disagree": 0}}, "r²SCAN+rVV10 against rev-vdW-DF2": {"on_each_member's_sign": {"agree": 1, "disagree": 0, "too_close_to_tell": 1}, "on_each_pair's_order": {"agree": 1, "disagree": 0}, "mean_difference": -0.055, "mean_absolute_difference_as_percent_of_the_mean_size": 8.2, "mean_absolute_difference_in_changes_between_members_as_percent_of_their_mean_size": 7.1}, "optB88-vdW against rev-vdW-DF2": {"on_each_member's_sign": {"agree": 1, "disagree": 0, "too_close_to_tell": 1}, "on_each_pair's_order": {"agree": 1, "disagree": 0}, "mean_difference": 0.0, "mean_absolute_difference_as_percent_of_the_mean_size": 0.0, "mean_absolute_difference_in_changes_between_members_as_percent_of_their_mean_size": 0.0}, "RPBE against rev-vdW-DF2": {"on_each_member's_sign": {"agree": 1, "disagree": 0, "too_close_to_tell": 1}, "on_each_pair's_order": {"agree": 1, "disagree": 0}, "mean_difference": 0.17, "mean_absolute_difference_as_percent_of_the_mean_size": 25.4, "mean_absolute_difference_in_changes_between_members_as_percent_of_their_mean_size": 4.8}}}, {"quantity": "the barrier, as the rise from the reactants to the highest of them, the top and the products, in eV", "methods_and_checks": ["Plane-wave PAW DFT. rev-vdW-DF2 made the structures and vibrations, from starts that learned potentials proposed, and r²SCAN+rVV10, optB88-vdW and RPBE are single points on those structures. optB88-vdW is close kin to rev-vdW-DF2, so their agreement shows little, and RPBE has no dispersion, so it binds large fragments too weakly. A star marks what is adsorbed. Each fragment is alone in its cell on a clean face, where a film that grows is crowded and rough. Energies are electronic, with no zero-point energy unless they say so. Against 15 barriers of small molecules on Ru, Rh, Ir and NiAl, derived from measurements (three are those of functionals that match molecular beams, one of them RPBE), the mean absolute error was 0.41 eV (46% of the mean size) in rev-vdW-DF2, 0.50 (55%) in r²SCAN+rVV10, 0.35 (39%) in optB88-vdW and 0.16 (18%) in RPBE. On average rev-vdW-DF2 put the 7 from the gas 0.56 eV (77%) too low, the 5 splittings on the surface 0.29 eV (31%) too low and the 3 recombinations 0.28 eV (22%) too high. In rev-vdW-DF2, 29 differences between them of over 0.2 eV (0.87 on average) were 58% off, and 86% had the right sign. So rev-vdW-DF2 missed our pass mark (0.2 eV and 25%, with differences under 50% off and 85% right in sign). RPBE met it. Trends between faces are barely tested. No measured case had a halogen, a precursor or a large ligand, or was on Mo or a silicide."], "members": [{"member": "Cu(111)", "rev-vdW-DF2": 1.93, "r²SCAN+rVV10": 1.92, "optB88-vdW": 1.95, "RPBE": 2.21}, {"member": "Ir(100)", "rev-vdW-DF2": 0.67, "r²SCAN+rVV10": 0.71, "optB88-vdW": 0.71, "RPBE": 0.96}], "agreement": {"margin": 0.05, "all methods but RPBE": {"on_each_member's_sign": {"agree": 2, "disagree": 0}, "on_each_pair's_order": {"agree": 1, "disagree": 0}}, "all methods": {"on_each_member's_sign": {"agree": 2, "disagree": 0}, "on_each_pair's_order": {"agree": 1, "disagree": 0}}, "r²SCAN+rVV10 against rev-vdW-DF2": {"on_each_member's_sign": {"agree": 2, "disagree": 0}, "on_each_pair's_order": {"agree": 1, "disagree": 0}, "mean_difference": 0.015, "mean_absolute_difference_as_percent_of_the_mean_size": 1.9, "mean_absolute_difference_in_changes_between_members_as_percent_of_their_mean_size": 4.0}, "optB88-vdW against rev-vdW-DF2": {"on_each_member's_sign": {"agree": 2, "disagree": 0}, "on_each_pair's_order": {"agree": 1, "disagree": 0}, "mean_difference": 0.03, "mean_absolute_difference_as_percent_of_the_mean_size": 2.3, "mean_absolute_difference_in_changes_between_members_as_percent_of_their_mean_size": 1.6}, "RPBE against rev-vdW-DF2": {"on_each_member's_sign": {"agree": 2, "disagree": 0}, "on_each_pair's_order": {"agree": 1, "disagree": 0}, "mean_difference": 0.285, "mean_absolute_difference_as_percent_of_the_mean_size": 21.9, "mean_absolute_difference_in_changes_between_members_as_percent_of_their_mean_size": 0.8}}}]}